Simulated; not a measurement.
{"formula": "Sn3Sb4", "space_group": "P-43m", "property": "orbital make-up of the electronic states", "method": {"name": "r²SCAN+rVV10, with Löwdin's projections of the states", "program": "our DFT code", "known_error": "In our tests on 61 crystals, our DFT code and VASP agreed within 0.05 eV on a centre and 1 point on a share nine times in ten, but another choice of orbitals often changes a share by 10 to 60% of itself, and typically moves a centre by 0.1 eV, or by 0.3 for an early metal's d and 0.7 for a metal's p."}, "notes": ["Our DFT code projects the states on free atoms' orbitals, made orthogonal by Löwdin's method, and our own script averages over energy, so counts and shares are approximate.", "A shell's centre is the mean energy of the middle 80% of its filled states, over all its element's atoms, and its marks are the means around their 10% and 90% points. Its count includes its share of the bonds, so a formally empty shell has one too.", "Energies are from the valence-band top, and states are counted down to −17 eV. A shell may have gaps between its marks, so its centre is a mean and needn't be a level. Weight in a distant band can pull a mark far out, and the centre too.", "The shares of the highest filled and the lowest empty state are means over any states that are degenerate with them. Those within 0.3 eV can differ, since a flatter band nearby can outweigh that state.", "The rest of the states lies in shells that aren't named, such as most elements' outer s, or in no orbital, as between the atoms.", "These states are calculated without spin–orbit coupling, which would split Sb 5p and Sn 5p, and could mix or swap the make-up of the band edges.", "The remaining notes are on the crystal's structure and ground state.", "The ground state's two gaps alone don't show whether spin–orbit coupling has inverted the bands."], "caution": "The crystal's structure or ground state is in some doubt; see the notes after the results.", "structure": {"cell": {"a": 6.211}, "sites": [["Sn", "3c", 0, 0.5, 0.5], ["Sb", "4e", 0.2126, 0.2126, 0.2126]], "relaxed_in": "r²SCAN+rVV10", "starting_structure": "a calculated one from the Alexandria database"}, "values": {"filled_shells": {"Sn 5s": {"electrons_per_atom": 1.4, "centre_eV": -7.53, "lower_mark_eV": -10.7, "upper_mark_eV": -4.3}, "Sn 5p": {"electrons_per_atom": 2.5, "centre_eV": -3.24, "lower_mark_eV": null, "upper_mark_eV": -0.8}, "Sb 5s": {"electrons_per_atom": 1.7, "centre_eV": -8.87, "lower_mark_eV": -10.8, "upper_mark_eV": -3.4}, "Sb 5p": {"electrons_per_atom": 3.3, "centre_eV": -2.53, "lower_mark_eV": -6.4, "upper_mark_eV": -0.6}}, "shares_within_0.3_eV_of_the_valence_band_top_percent": {"Sb 5p": 62, "Sn 5p": 25, "Sb 5s": 10, "Sn 5s": 1, "the rest": 2}, "shares_within_0.3_eV_of_the_conduction_band_bottom_percent": {"Sb 5p": 60, "Sn 5s": 27, "Sn 5p": 5, "Sb 5s": 1, "the rest": 7}, "shares_of_the_highest_filled_state_percent": {"Sb 5p": 62, "Sn 5p": 24, "Sb 5s": 11, "Sn 5s": 1, "the rest": 2}, "shares_of_the_lowest_empty_state_percent": {"Sb 5p": 64, "Sn 5s": 30, "the rest": 7}}, "ground_state": {"method": "r²SCAN+rVV10", "program": "our DFT code", "energy_above_hull_meV_per_atom": 49, "magnetic_order": "none"}, "notes_on_the_results": {"notes": ["Part of Sn 5p lies far down, among the s bands, which pull its lower mark down to −9.3 eV, so that isn't given as a value.", "The remaining notes are on the crystal's structure and ground state.", "In r²SCAN+rVV10, a gap as narrow as this crystal's is often half the real one, or less."]}, "run_times": {"this_property": ["Our DFT code, r²SCAN+rVV10 single point with density of states (7 atoms, 5×5×5 k-mesh, 9×9×9 k-mesh for the density of states): 7 s on 16 vCPUs (AMD EPYC)."]}}